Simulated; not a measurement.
{"formula": "NH4BF4", "space_group": "Pnma", "property": "refractive index and optical absorption", "method": {"name": "r²SCAN+rVV10 by independent particles, moved to HSE06's gap, without excitons, local fields, phonons or spin–orbit coupling", "program": "dft", "known_error": "In our tests on three crystals of molecules or rare-gas atoms the refractive index was 6 to 9% too high, partly because their relaxed cells are denser than the measured ones."}, "notes": ["The onsets rest on HSE06's gap, which is too narrow in such crystals, and leave out excitons, which lower a real edge and so take back much of that error, or reverse it. In our two tests, that gap lay 0.3 and 0.4 eV above the measured edge of absorption.", "The remaining notes are on the crystal's structure and ground state.", "In a crystal of molecules, the gap in r²SCAN+rVV10 was typically 35 to 45% narrower than by G₀W₀ in our tests."], "caution": "The crystal's structure or ground state is in some doubt; see the notes after the results.", "structure": {"cell": {"a": 8.275, "b": 5.895, "c": 6.916}, "sites": [["N", "4c", 0.1792, 0.25, 0.1826], ["H", "4c", 0.2149, 0.25, 0.3244], ["H", "4c", 0.2786, 0.25, 0.0952], ["H", "8d", 0.1106, 0.1091, 0.156], ["B", "4c", 0.089, 0.25, 0.6934], ["F", "4c", 0.2351, 0.25, 0.5897], ["F", "4c", 0.4592, 0.25, 0.936], ["F", "8d", 0.0829, 0.0565, 0.8113]], "relaxed_in": "r²SCAN+rVV10", "starting_structure": "a measured one from the Crystallography Open Database"}, "values": {"refractive_index_at_long_wavelengths": 1.37, "electronic_permittivity": 1.88, "refractive_index_at_589_nm": 1.38, "refractive_index_at_589_nm_by_polarisation": {"along a": 1.38, "along b": 1.37, "along c": 1.38}, "birefringence_at_long_wavelengths": 0.009, "birefringence_at_589_nm": 0.009, "abbe_number": 140, "onset_of_direct_absorption_at_1_per_μm_eV": 10.95, "onset_above_band_gap_eV": 0.64, "onset_of_direct_absorption_at_10_per_μm_eV": 11.31, "direct_absorption_at_589_nm_per_μm": 0, "efficiency_of_an_ideal_solar_cell_0.5_μm_thick_by_direct_absorption_percent": 0.0}, "ground_state": {"method": "r²SCAN+rVV10", "program": "dft", "energy_above_hull_meV_per_atom": 0, "magnetic_order": "none"}, "notes_on_the_results": {"notes": ["Every transition is moved up by 1.62 eV, which makes the least direct gap 10.31 eV, as in HSE06. That is also its band gap.", "The transition across r²SCAN+rVV10's least direct gap, at Γ, is forbidden or nearly so: its Kane energy 2|p|²/m is under 0.01 eV. The first transition at that point whose mean Kane energy is 1 eV or more lies 0.67 eV higher.", "Direct absorption that is under 1 per μm, but can still matter in a thick piece, begins at the least direct gap of 10.31 eV.", "The polarisations' onsets lie close together: their spread, from where one reaches 1 per μm to where all do, is 0.05 eV.", "Up to 17 eV, the mean ε₂, smoothed by 0.1 eV, has peaks of 1.3 at 14.8 eV, 1.3 at 15.7 eV and 1.3 at 16.6 eV.", "The remaining notes are on the crystal's structure and ground state.", "The crystal's relaxation moved far from the starting structure.", "Its volume ends 10% smaller and its cell's a ends 9% shorter than in the measured structure from which it began. The calculation leaves out thermal and zero-point expansion."]}, "run_times": {"this_property": ["HSE06 single point with band energies (40 atoms, 16 k-points, bands at 1 k-point): 17 s on 16 vCPUs (AMD EPYC).", "r²SCAN+rVV10 single point with independent-particle optics (40 atoms, 48 k-points, 24-point k-mesh for the optics, 189 bands, k·p interpolation between the k-points): 32 s on 16 vCPUs (AMD EPYC).", "r²SCAN+rVV10 single point with independent-particle optics (40 atoms, 48 k-points, 1 k-point for the optics, 79 empty bands): 15 s on 16 vCPUs (AMD EPYC).", "Together these used 17 vCPU-minutes."]}}